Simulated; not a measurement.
{"formula": "Zr2CuSi4", "space_group": "Cmcm", "property": "vacancy", "of": {"defect": "Zr vacancy", "site": ["Zr", "4c", 0, 0.047, 0.25], "charge": 0}, "method": {"name": "r²SCAN supercell, relaxed in a fixed cell", "program": "dft", "known_error": "In 25 pure metals the vacancy's energy was 0.3 eV from the measured one on average and up to 1.1 eV off; no alloy or metallic compound was checked, and of magnetic compounds only two oxides, whose O vacancies were 0.3 and 0.9 eV too high."}, "notes": ["It is in a supercell of 70 atoms that repeats every 8.2 Å.", "In the compound the chemical potential of Zr is at most its element's, and wherever it is lower, the vacancy costs less by as much.", "An element's sites are numbered in the order in which the structure lists them."], "values": {"formation_energy_with_its_atom_put_in_its_element_eV": 4.39, "the_same_with_no_atom_moved_eV": 4.86, "element_as": "ω-Zr (space group P6/mmm, lower in r²SCAN than its usual form)", "change_of_net_moment_muB": 0.0}, "structure": {"cell": {"a": 3.692, "b": 32.987, "c": 3.678}, "sites": [["Zr", "4c", 0, 0.047, 0.25], ["Zr", "4c", 0, 0.3232, 0.25], ["Cu", "4c", 0, 0.75, 0.25], ["Si", "4c", 0, 0.2043, 0.25], ["Si", "4c", 0, 0.4765, 0.25], ["Si", "4c", 0, 0.6125, 0.25], ["Si", "4c", 0, 0.8872, 0.25]], "relaxed_in": "r²SCAN", "starting_structure": "a calculated one from the Materials Project"}, "ground_state": {"method": "r²SCAN", "program": "dft", "energy_above_hull_meV_per_atom": 6, "magnetic_order": "none"}, "notes_on_the_results": {"notes": ["Of the sites that DFT relaxed, the cheapest is Zr1. The energy with no atom moved is rough, since it adds the gain by relaxing as found on the relaxation's coarser k-points.", "Relaxing moves the nearest atoms: 10 Si by 0.05 to 0.19 Å inwards.", "The final run's finer k-points lowered the vacancy's energy by 0.09 eV, which is included. A learned potential (PET-OMat) gave DFT its first guesses, and found no other low minimum by pushing the atoms around this vacancy. Also relaxed: Zr2, 0.71 eV higher (its largest move is Si's 0.11 Å). That comparison is only on the relaxation's coarser k-points."]}, "run_times": {"this_property": ["The learned potential PET-OMat, relaxations of a supercell with a vacancy (69 atoms, 2 defect positions): 32 s on 16 vCPUs (Intel Xeon).", "r²SCAN relaxation in a fixed cell, 3 runs (16 k-points): from 43 s (70 atoms, 4 steps) to 57 s (69 atoms, 5 steps) on 16 vCPUs (AMD EPYC), summing to 2.5 min.", "r²SCAN single point, 8 runs: from 31 s (14 atoms, 735 k-points) to 4.8 min (69 atoms, 147 k-points) on 16 vCPUs, summing to 12 min.", "r²SCAN single point (14 atoms, 80 k-points): 15 s on 4 vCPUs (AMD EPYC).", "Together these used 4.0 vCPU-hours.", "Its runs, timed or not, include those on the perfect crystal, but not any shared ones behind its element's energy."]}}